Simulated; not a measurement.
{"formula": "AuP2O6", "space_group": "C2/c", "property": "magnetic ground state among collinear orders", "method": {"name": "r²SCAN", "program": "dft", "known_error": "On insulators without a U in our tests, it told rightly whether a magnet has a net moment or is an antiferromagnet in 124 of 135, missed measured ordered moments by 0.4 μB on average, and gave an order to 9 of 22 that really have none. Its competing phases and elements may have used any of our builds. Put on one zero, their energies agreed within 0.13 meV per atom in nine of ten, but about one magnetic run in fifty ended in another state."}, "notes": ["The moments are spins alone, and a site's is that within a sphere whose radius is about 0.4 of its atom's shortest bond.", "A label such as O1 counts that element's sites, in the structure's order.", "The values with spin–orbit coupling rest on a further run, with no atom moved and the spins started along c. All the others leave it out."], "caution": "Some of these results are doubtful; see the notes after them.", "values": {"magnetic_order": "antiferromagnetic", "kind_of_order_is_decided_in_this_method": true, "net_moment_μB_per_formula_unit": 0.0, "site_moments_μB": {"Au": [0.56, -0.56], "O1": [0.06, -0.06], "O2": [0.06, -0.06]}, "with_spin_orbit": {"sizes_of_spin_moments_μB": {"Au": 0.55}}, "without_it_on_the_same_k_points": {"sizes_of_spin_moments_μB": {"Au": 0.56}}, "list_of_orders": [{"order": "the ground state's order (spins opposed in none of the Au–Au pairs at 4.60 Å, all at 5.00 Å and all at 5.83 Å)", "energy_meV_per_magnetic_atom": -2.3}, {"order": "spins opposed in all of the Au–Au pairs at 4.60 Å, all at 5.00 Å and half at 5.83 Å", "energy_meV_per_magnetic_atom": -2.0}, {"order": "spins opposed in none of the Au–Au pairs at 4.60 Å, half at 5.00 Å and all at 5.83 Å", "energy_meV_per_magnetic_atom": -1.6}, {"order": "spins opposed in none of the Au–Au pairs at 4.60 Å, all at 5.00 Å and none at 5.83 Å", "energy_meV_per_magnetic_atom": -1.5}, {"order": "parallel spins", "energy_meV_per_magnetic_atom": 0}]}, "structure": {"cell": {"a": 9.276, "b": 12.212, "c": 4.6, "beta": 96.28}, "sites": [["Au", "4e", 0, 0.2195, 0.25], ["P", "8f", 0.2243, 0.4258, 0.451], ["O", "8f", 0.1163, 0.0946, 0.4956], ["O", "8f", 0.1213, 0.3373, 0.515], ["O", "8f", 0.1838, 0.4658, 0.1233]], "relaxed_in": "r²SCAN", "starting_structure": "a calculated one from the Alexandria database"}, "ground_state": {"method": "r²SCAN", "program": "dft", "energy_above_hull_meV_per_atom": 40}, "notes_on_the_results": {"notes": ["By their coarse meshes of k-points, the list's energies can be several meV off.", "In a separate calculation of its elastic constants at 0 K, a strain lowered the structure's energy, so it came out mechanically unstable. These values are for it undistorted.", "Spins are parallel out to 4.60 Å, and opposed in all of the Au–Au pairs at 5.00 Å and in all at 5.45 Å. The spins form alternating (110) layers, 3.2 to 4.1 Å apart.", "This is the lowest state found from ten collinear starts. The list's distances and energies, per Au, are from rougher runs with fewer k-points, on the structure relaxed from parallel spins. With the full k-points, and relaxed only where that promised a gain, this state lies 2.3 meV per Au below parallel spins. Relaxing this order promised next to no gain, so its structure is the one to which the parallel start relaxed. The list leaves out further states, from −1.3 up.", "Without a U, the gap in r²SCAN of a compound with moments on an open d shell can be several times too narrow."]}}